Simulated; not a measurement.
{"formula": "La2AgSi", "space_group": "Amm2", "property": "electric field gradients and quadrupole couplings", "method": {"name": "r²SCAN", "program": "dft", "known_error": "In our tests on 74 crystals, none a known magnet or with a U, 83 quadrupole couplings lay typically 10% from the measured ones, but small ones can be far off, and in four salts with nearly degenerate d orbitals Fe's Mössbauer splittings were mostly 1.6 to 3 times too large."}, "notes": ["The gradients are for atoms at rest. Vzz is the tensor's principal value of largest size. A coupling is the size of eQVzz/h, for the isotope's tabulated quadrupole moment Q (Stone, IAEA, INDC(NDS)-0833, 2021). A site's number counts its element's sites in the structure's order.", "The gradients are those of the magnetic state, whose order, uneven filling of the orbitals or slight distortion can give a site a gradient or an asymmetry that the structure's symmetry forbids. Where it makes a site's atoms differ, the largest is given. An NQR line leaves out the hyperfine field of that order, which would split it."], "caution": "Some of these results are doubtful; see the notes after them.", "structure": {"cell": {"a": 4.442, "b": 4.34, "c": 11.519}, "sites": [["La", "2a", 0, 0, 0], ["La", "2b", 0.5, 0, 0.2819], ["Ag", "2a", 0, 0, 0.706], ["Si", "2b", 0.5, 0, 0.5657]], "relaxed_in": "r²SCAN", "starting_structure": "a guess, made by putting other elements into a known structure and scaling its cell"}, "values": {"sites": {"La1": {"Vzz_1e21_V_per_m2": 11.9, "asymmetry": 0.05, "Vzz_axis": "along c (towards a neighbouring Ag)", "isotope": "139La", "quadrupole_coupling_size_MHz": 59.1, "highest_NQR_line_MHz": 12.7}, "La2": {"Vzz_1e21_V_per_m2": -5.94, "asymmetry": 0.57, "Vzz_axis": "along c (towards a neighbouring Si)", "isotope": "139La", "quadrupole_coupling_size_MHz": 29.6, "highest_NQR_line_MHz": 6.12}, "Ag": {"Vzz_1e21_V_per_m2": 13.9, "asymmetry": 0.14}, "Si": {"Vzz_1e21_V_per_m2": -1.83, "asymmetry": 0.64}}}, "ground_state": {"method": "r²SCAN", "program": "dft", "energy_above_hull_meV_per_atom": 50, "magnetic_order": "ferromagnetic"}, "notes_on_the_results": {"notes": ["At Ag and Si, a coarser mesh of k-points may change the gradient by up to a quarter, or by 0.04 × 10²¹ V/m² where it is small.", "The remaining notes are on the crystal's structure and ground state.", "DFT often gives a metal weak moments that the real one lacks, so this one's may not be real."]}, "run_times": {"this_property": ["r²SCAN single point with electric field gradients, 2 runs (4 atoms, spin-polarised): 91 s (3,528 k-points) and 3.2 min (9,438 k-points) on 16 vCPUs (AMD EPYC)."]}}